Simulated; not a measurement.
{"formula": "CaCr3(P2O7)2", "space_group": "P2_1/c", "property": "orbital make-up of the electronic states", "method": {"name": "r²SCAN+U (U = 1 eV on Cr), with Löwdin's projections of the states", "program": "our DFT code", "known_error": "In our tests on eleven compounds of Cr to Ni, VASP's U, which acts on other orbitals than our DFT code's, gave the d states 1 to 9 points more of the valence edge, in one made the lowest empty state another band's, and moved the d states' centre up by up to 0.4 eV and the anion's p down by up to 0.6 in the five where those were compared, while another choice of orbitals often changes a share by 10 to 60% of itself."}, "notes": ["Our DFT code projects the states on free atoms' orbitals, made orthogonal by Löwdin's method, and our own script averages over energy, so counts and shares are approximate.", "A shell's centre is the mean energy of the middle 80% of its filled states, over all its element's atoms, and its marks are the means around their 10% and 90% points. Its count includes its share of the bonds, so a formally empty shell has one too.", "What a shell has below the lowest energy that is counted, as in the 2s bands of N, O and F, is left out, so its count can be short.", "Energies are from the valence-band top, and states are counted down to −12 eV. A shell may have gaps between its marks, so its centre is a mean and needn't be a level. Weight in a distant band can pull a mark far out, and the centre too.", "The U lowers the filled states of the shell that it acts on and raises the empty ones, so these figures depend on its size.", "The shares of the highest filled and the lowest empty state are means over any states that are degenerate with them. Those within 0.3 eV can differ, since a flatter band nearby can outweigh that state.", "The rest of the states lies in shells that aren't named, such as most elements' outer s, or in no orbital, as between the atoms. Most metals' empty p shells aren't projected on, so their neighbours' counts and shares take in part of that weight.", "The empty d shell of Ca is projected on for the shares, and not for the counts.", "The d shell of Ca is wide enough to take in part of the neighbours' states, so its weight in the filled states can be too high.", "The remaining notes are on the crystal's structure and ground state.", "In our tests on oxides, the gap in r²SCAN with a U missed measured ones by 0.5 eV on average, and was about as often too wide as too narrow.", "r²SCAN+U can choose the wrong magnetic order, or give one to a crystal that really has none."], "caution": "The crystal's structure or ground state is in some doubt; see the notes after the results.", "structure": {"cell": {"a": 7.407, "b": 7.716, "c": 9.605, "beta": 109.6}, "sites": [["Ca", "2a", 0, 0, 0], ["Cr", "2b", 0.5, 0, 0], ["Cr", "4e", 0.3167, 0.1349, 0.483], ["P", "4e", 0.0885, 0.0545, 0.697], ["P", "4e", 0.3829, 0.7116, 0.1945], ["O", "4e", 0.12, 0.5146, 0.8315], ["O", "4e", 0.1307, 0.1913, 0.5975], ["O", "4e", 0.1766, 0.6263, 0.1639], ["O", "4e", 0.1875, 0.0932, 0.8608], ["O", "4e", 0.3363, 0.6143, 0.616], ["O", "4e", 0.494, 0.5957, 0.1256], ["O", "4e", 0.4727, 0.7169, 0.3638]], "relaxed_in": "r²SCAN+U (U = 1 eV on Cr)", "starting_structure": "a calculated one from the Materials Project"}, "values": {"filled_shells": {"Cr 3d": {"electrons_per_atom": 4.4, "centre_eV": -1.95, "lower_mark_eV": -6.3, "upper_mark_eV": -0.1}, "P 3p": {"electrons_per_atom": 1.0, "centre_eV": -8.04, "lower_mark_eV": -9.5, "upper_mark_eV": -5.3}, "O 2p": {"electrons_per_atom": 4.9, "centre_eV": -5.92, "lower_mark_eV": -9.0, "upper_mark_eV": -3.8}}, "shares_within_0.3_eV_of_the_valence_band_top_percent": {"Cr 3d": 78, "O 2p": 14, "P 3p": 1, "the rest": 7}, "shares_within_0.3_eV_of_the_conduction_band_bottom_percent": {"Cr 3d": 77, "O 2p": 12, "P 3p": 2, "the rest": 9}, "shares_of_the_highest_filled_state_percent": {"Cr 3d": 77, "O 2p": 14, "P 3p": 1, "the rest": 7}, "shares_of_the_lowest_empty_state_percent": {"Cr 3d": 77, "O 2p": 10, "P 3p": 2, "the rest": 10}}, "ground_state": {"method": "r²SCAN+U", "program": "our DFT code", "energy_above_hull_meV_per_atom": 59, "magnetic_order": "antiferromagnetic"}, "notes_on_the_results": {"notes": ["The remaining notes are on the crystal's structure and ground state.", "The electrons with a U may settle in several states, and this is the lowest that a search found in this cell."]}, "run_times": {"this_property": ["Our DFT code, r²SCAN+U single point with density of states, 2 runs (88 atoms, 3×3×3 k-mesh, 6×6×6 k-mesh for the density of states, spin-polarised): 35 to 36 min each on 16 vCPUs (AMD EPYC).", "Of these, the runs added for the analysis of the shells (methods run: r²SCAN+U) used 9.4 vCPU-hours.", "Of these, the runs added for the analysis of the band edges (methods run: r²SCAN+U) used 9.7 vCPU-hours.", "A calculation may also rest on runs that weren't added for it."]}}